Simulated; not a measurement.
{"formula": "KCd2AcF8", "space_group": "I-4m2", "property": "spin–orbit splittings at the band edges", "method": {"name": "r²SCAN with spin–orbit coupling", "program": "dft", "known_error": "In our tests on 11 semiconductors with no atom heavier than tellurium, r²SCAN's split-off energies were typically 5% under the measured ones (in Carrier and Wei, arXiv:cond-mat/0403409), while its gaps are usually too narrow, and its spin splittings have had only one test against measurement (Sakano et al., arXiv:1205.3005)."}, "notes": ["The bands, and so the gap, were made self-consistent with spin–orbit coupling, with no atom moved.", "Coordinates of k are in the reciprocal axes of the conventional cell.", "The remaining notes are on the crystal's structure and ground state.", "The gap of a halide in r²SCAN is typically 25 to 35% too narrow, by our tests."], "structure": {"cell": {"a": 5.729, "c": 11.183}, "sites": [["K", "2a", 0, 0, 0], ["Cd", "2b", 0, 0, 0.5], ["Cd", "2c", 0, 0.5, 0.25], ["Ac", "2d", 0, 0.5, 0.75], ["F", "16j", 0.2251, 0.2417, 0.3714]], "relaxed_in": "r²SCAN", "starting_structure": "a calculated one from the Alexandria database"}, "values": {"r²SCAN_gap_without_the_coupling_eV": 4.97, "r²SCAN_gap_with_the_coupling_eV": 4.92, "valence_top_at": "near k = (0.5, 0.07, 0.49)", "conduction_bottom_at": "Γ", "valence_spin_splitting_meV": 37, "valence_spin_splitting_coefficient_α_eV_Å": 0.24, "conduction_spin_splitting_meV": 0, "conduction_spin_splitting_coefficient_α_eV_Å": "under 0.05"}, "ground_state": {"method": "r²SCAN", "program": "dft", "energy_above_hull_meV_per_atom": 63, "magnetic_order": "none"}, "notes_on_the_results": {"notes": ["Without the coupling, neither edge is a threefold level that lies clear of the other bands, so no split-off energy is given.", "Spins at the valence edge: the band's two branches lie 37 meV apart. The edge lies 0.080 Å⁻¹ from the zone-boundary point k = (0.5, 0, 0.5), where time reversal makes them meet, and 9.6 meV higher than the band there. Near that point they part by 2αk, with a linear coefficient α of 0.24 eV Å along [0 1 0] and next to nothing across it. The spins keep mostly to one axis, roughly along [1 0 0]. Their component along it makes up 98% of their squared length, with each direction of k weighted by its splitting squared. The points that are equivalent to it, or nearly, have other axes, and over them all the share is 49%. Rashba's pattern makes up 64% of the spins' squared length, with the same weights.", "Spins at the conduction edge: the band's two branches lie within 1 meV of each other. Near Γ they have no splitting that is linear in k, or one with a coefficient under 0.05 eV Å."]}, "run_times": {"this_property": ["r²SCAN+SOC single point with band energies (12 atoms, 75 k-points, with a search for the band edges over many further k-points): 2.6 min on 16 vCPUs (Intel Xeon)."]}}